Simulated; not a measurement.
{"capacitor": "A film of wurtzite Al₀.₆₇Sc₀.₃₃N (0001), 6 cation planes thick, at the polar bulk's lattice, between Al(111) electrodes", "model": "It's a periodic stack at 0 K, which starts as one domain with abrupt, coherent interfaces, though the search may move their outermost anions. One slab of the electrode joins the film's top to the next image's bottom, which shorts the capacitor. The cell's area is 27.6 Å², each plane has 3 of the film's cations, and the electrodes are strained onto it. The alloy is one ordered arrangement, with the same composition in every layer, and its rarer cations in zigzag chains of neighbours across the film, so its gap can differ from a random alloy's. Unless a change is named, the film starts stoichiometric, in whole bilayers. Polarisation is counted from the flat, layered form's, so it points to the metal-polar face.", "method": "Plane-wave PAW DFT in VASP 6.6.1 at 520 eV, with 6 irreducible k-points, Gaussian smearing of 0.15 eV and no spin. For each face the learned potential PET-MAD proposed structures, from a basin-hopping search of the registry and the outermost atoms' places, at one orientation of the electrode. Where it found several low ones, they were ranked by three DFT steps each, in a film of 6 cation planes whose middle was held as in the bulk. The whole stack's atoms and its third cell vector were then relaxed in r²SCAN+rVV10, with PET-MAD proposing the steps. Every other method is a single point on that structure. A barrier is the distance from the Fermi level to the film's band edge, extrapolated to its outermost cations along the straight line of the electrostatic potential at its middle's atoms, whose slope is the field. In a polar (001) fluorite that line is fitted with a tail from each face, which falls to 31% a plane, so its field is the one that the middle would have without the faces' distortions. r²SCAN+rVV10's edges are those of a crystal that repeats the film's middle, on a Γ-centred mesh and without spin–orbit coupling. Each other method's edges are those, moved by its difference from r²SCAN+rVV10 in the bulk. r²SCAN+rVV10, PBEsol, LDA and RPBE, whose gaps are too small, are each self-consistent in the whole stack, as is TASK, whose gap is wider. The values with HSE06's edges keep r²SCAN+rVV10's potential and Fermi level in the stack. The polarisation is the Berry phase of the crystal that repeats the middle, and the displacement field adds the electrons' response to the film's field, by PBEsol's optical permittivity. A layer's offset is null where it lacks a fifth or more of the bulk's anions. A contact is a pair within 1.2 times the sum of its covalent radii, and isn't a bond where anions lie between two metals.", "known_errors": "These ideal interfaces miss our marks against measured ones, which are rough, oxidised and full of defects. Our 52 barriers with HSE06's edges are a mean of 0.6 eV (28%) off, counting three that we couldn't calculate as wholly wrong, and their changes between electrodes 0.47 eV (94%), with 71% of signs right. In GaN the Fermi level always came out too near the valence band, by up to 1.2 eV. In our own tests, HSE06 in the whole stack differed from its edges alone by a mean of 0.15 eV, and by up to 0.7 (25%). An electrode twice as thick moved two stacks' barriers by up to 0.07 eV (3%), and Quantum ESPRESSO matched VASP's PBEsol barriers to a mean of 0.01 eV (under 1%). The barriers' changes on switching also miss our mark. Eight are a mean of 0.7 eV (130%) from measured ones, which is worse than guessing no change. SrRuO₃'s screening length on BaTiO₃ is 2.1 and 3.4 times two measured ones. An electrode twice as thick moved two stacks' changes by 0.05 eV (14 and 10%). Faces of nearly the same energy can have very different barriers, and the search can miss a lower one. Between HfO₂, Hf₀.₅Zr₀.₅O₂ and ZrO₂ on one electrode, beyond the usual shift between those films, 30% of the barriers differed by over 0.25 eV (14% of their mean), and the worst by 2.5 eV, which can reverse the change on switching. So such a difference may come from the face that was found, and not from the film or electrode.", "numerical_checks": "The relaxation took 7 DFT points, and left a largest force of 0.008 eV/Å. A single point with spin ended with no moment over 0.05 µB. A finer k-mesh moves PBEsol's barriers by up to 0.030 eV (1.1% of its gap), and the voltage across the film from 0.170 to 0.180 V (by 6%).", "doubts": ["Some of these results are doubtful; see the notes after them."], "the_film's_bulk": {"lattice": "stress-free", "atoms_in_its_cell": 12, "that_cell's_r²SCAN+rVV10_edges_A": [5.636, 5.657, 4.96], "angles_deg": [90.0, 90.0, 119.9], "gaps_eV": {"r²SCAN+rVV10": 3.28, "PBEsol": 2.8, "LDA": 2.75, "RPBE": 2.94, "TASK": 3.93, "HSE06": 4.2}, "the_polar_phase's_r²SCAN+rVV10_polarisation_across_the_film_uC_per_cm2": 106.3, "its_PBEsol_optical_permittivity": 5.7}, "the_electrodes": {"crystal": "fcc Al", "face": "Al(111)", "r²SCAN+rVV10_bulk_a_b_c_A": [3.984, 3.984, 3.984], "principal_strains_to_fit_the_film_percent": [0.5, 0.0], "atomic_planes": 5, "atoms_in_its_first_plane": {"Al": 4}}, "on_switching": {"about": "The downward state is the upward one inverted. Each polarity has its own lowest interfaces, so these include any change in their bonding or registry, which a real electrode may not follow. The effective screening length is ε₀ times the barrier's change over the displacement field's, and is negative where that bonding outweighs the imperfect screening.", "either_electrode": {"electron_barrier_with_the_polarisation_pointing_away_less_towards_it_eV": {"r²SCAN+rVV10": -0.2, "PBEsol": -0.17, "LDA": -0.15, "RPBE": -0.18, "TASK": -0.24, "the_methods_agree_in_sign": "yes", "PBEsol_on_a_finer_k-mesh": -0.18}, "r²SCAN+rVV10_effective_screening_length_A": -0.008}}, "polarised_upwards": {"outcome": "It stays polar, with 101% of the bulk's polarisation across its middle.", "between_the_outermost_cation_planes_A": 12.46, "barriers_at_the_bottom_and_top_eV": {"HSE06's edges on r²SCAN+rVV10's line-up": {"for_electrons": [1.26, 1.46], "for_holes": [2.92, 2.71]}, "r²SCAN+rVV10": {"for_electrons": [0.92, 1.13], "for_holes": [2.34, 2.14]}, "PBEsol": {"for_electrons": [0.69, 0.86], "for_holes": [2.09, 1.92]}, "LDA": {"for_electrons": [0.64, 0.79], "for_holes": [2.09, 1.94]}, "RPBE": {"for_electrons": [0.8, 0.98], "for_holes": [2.12, 1.94]}, "TASK": {"for_electrons": [1.24, 1.48], "for_holes": [2.67, 2.43]}, "PBEsol_on_a_finer_k-mesh": {"for_electrons": [0.66, 0.84], "for_holes": [2.12, 1.94]}}, "upward_field_in_the_film_MV_per_cm": {"r²SCAN+rVV10": 1.6, "PBEsol": 1.4, "LDA": 1.2, "RPBE": 1.4, "TASK": 1.9}, "r²SCAN+rVV10_in_the_middle": {"upward_polarisation_of_its_structure_at_no_field_uC_per_cm2": 107.6, "upward_displacement_field_uC_per_cm2": 108.5, "strain_across_the_film_percent": 0.2}, "r²SCAN+rVV10_cation_planes_from_the_bottom": {"height_A": [0.0, 2.5, 5.0, 7.48, 9.94, 12.46], "cations'_offset_above_their_layer's_anions_A": [0.49, 0.52, 0.52, 0.51, 0.5, 0.55], "that_offset_in_the_bulk_A": [0.5, 0.5, 0.5, 0.5, 0.5, 0.5], "states_at_the_Fermi_level_per_eV_and_cation": [0.029, 0.0038, 0.00079, 0.0014, 0.0084, 0.069], "cations'_mean_Bader_charge_e": [2.22, 2.23, 2.22, 2.23, 2.23, 2.05]}, "r²SCAN+rVV10_interfaces": {"bottom": {"outermost_cations_to_the_electrode's_first_plane_A": 2.59, "that_plane's_buckling_A": 0.88, "outermost_non-metals'_heights_beyond_those_cations_A": {"N": [0.34, 0.56, 0.57]}, "contacts_from_the_film_to_the_electrode": [{"pair": "N–Al", "per_nm2": 10.9, "shortest_and_mean_A": [1.92, 1.94]}, {"pair": "Sc–Al", "per_nm2": 14.5, "shortest_and_mean_A": [2.97, 3.24]}], "Bader_charge_of_the_electrode's_nearer_half_e_per_nm2": 5.7, "outermost_non-metals'_mean_Bader_charges_e": {"N": -2.29}, "search": "PET-MAD relaxed 192 structures, and DFT tried 4. In J/m² over the chosen one they had 0.00, 0.16, 0.41, 0.45 in r²SCAN+rVV10, roughly, and 0.00, 0.07, 0.30, 0.31 on PET-MAD."}, "top": {"outermost_cations_to_the_electrode's_first_plane_A": 2.69, "that_plane's_buckling_A": 0.08, "outermost_non-metals'_heights_beyond_those_cations_A": {"N": [-0.57, -0.55, -0.53]}, "contacts_from_the_film_to_the_electrode": [{"pair": "Al–Al", "per_nm2": 3.6, "shortest_and_mean_A": [2.72, 2.72]}, {"pair": "Sc–Al", "per_nm2": 10.9, "shortest_and_mean_A": [3.06, 3.12]}], "Bader_charge_of_the_electrode's_nearer_half_e_per_nm2": -2.94, "outermost_non-metals'_mean_Bader_charges_e": {"N": -2.24}, "search": "PET-MAD relaxed 192 structures, and DFT tried 2. In J/m² over the chosen one they had 0.01, 0.00 in r²SCAN+rVV10, roughly, and -0.04, 0.00 on PET-MAD."}}, "r²SCAN+rVV10_structure": {"formula": "N18Sc6Al32", "cell_A": [[5.636, 0.0, 0.0], [-2.818, 4.905, 0.0], [1.675, -0.147, 27.303]], "atoms_x_y_z_A": "Al 1.48 0.82 -5.19; Al 4.22 0.87 -5.17; Al 2.80 3.21 -5.16; Al 0.00 3.27 -4.74; Al -2.79 4.90 -3.18; Al 4.31 2.14 -2.44; Al 1.58 2.67 -2.44; Al 2.47 0.05 -2.29; N 1.74 3.06 -0.57; N -1.06 1.87 -0.56; N 2.12 0.01 -0.34; Sc 5.58 0.01 -0.21; Al 2.83 1.70 0.10; Al 0.02 3.23 0.11; N 2.90 1.80 1.96; N 0.08 3.13 1.97; N 5.48 0.01 2.01; Sc 1.91 0.01 2.44; Al -0.95 1.67 2.53; Al 1.87 3.26 2.53; N -1.01 1.77 4.41; N 1.81 3.16 4.41; N 2.01 0.01 4.61; Sc 5.57 0.01 4.99; Al 0.02 3.23 5.00; Al 2.84 1.70 5.00; N 2.92 1.80 6.88; N 0.10 3.13 6.89; N 5.50 0.01 7.15; Sc 1.98 0.01 7.40; Al -0.95 1.71 7.52; Al 1.87 3.22 7.52; N -1.03 1.82 9.39; N 1.79 3.11 9.40; N 2.06 0.01 9.54; Sc 5.60 0.02 9.82; Al 0.01 3.25 10.00; Al 2.84 1.68 10.01; N 0.07 3.15 11.90; N 2.90 1.78 11.91; N 5.49 0.02 11.94; Al 1.88 3.28 12.43; Al -0.94 1.66 12.46; Sc 1.88 0.01 12.51; Al 0.30 0.77 15.13; Al -1.15 3.17 15.14; Al 1.69 3.18 15.14; Al 3.12 0.70 15.22; Al 0.31 2.37 17.44; Al 3.13 2.38 17.46; Al 1.73 4.81 17.48; Al -1.11 4.82 17.58; Al 4.52 1.52 19.76; Al 0.30 3.96 19.87; Al 3.09 3.94 19.88; Al 1.70 1.55 19.90"}}, "notes_on_the_results": {"doubts": ["The film is too thin for its middle to be clear of its faces' distortions. ", "In this stack, the bottom electrode's plane 1, counted from the film, rearranged, with atoms 0.4 Å (rms) from its crystal's sites."]}, "run_times": ["r²SCAN+rVV10 relaxation of the film's bulk crystal in VASP (12 atoms): 1,844 s on 32 vCPUs (AMD EPYC).", "r²SCAN+rVV10, PBEsol, LDA, RPBE, TASK band edges of the film's bulk crystal in VASP (12 atoms): 82 s on 32 vCPUs (Intel Xeon).", "HSE06 band edges of the film's bulk crystal in VASP (12 atoms): 927 s on 32 vCPUs (AMD EPYC).", "r²SCAN+rVV10 Berry phases and PBEsol optical permittivity of the film's bulk crystal in VASP (12 atoms): 672 s on 32 vCPUs (AMD EPYC).", "r²SCAN+rVV10 relaxation of an electrode's bulk crystal in VASP (4 atoms): 194 s on 16 vCPUs (AMD EPYC).", "search for an interface's structure with the learned potential PET-MAD, 2 runs (44 atoms): 204 to 251 s each on 32 vCPUs (AMD EPYC, Intel Xeon).", "first relaxation of a capacitor with the learned potential PET-MAD, 5 runs (56 atoms): 14 to 21 s each on 8 vCPUs (AMD EPYC, Intel Xeon).", "r²SCAN+rVV10 relaxation of a capacitor in VASP, with steps from PET-MAD, 6 runs (56 atoms): 546 to 955 s each on 32 vCPUs (AMD EPYC, Intel Xeon).", "r²SCAN+rVV10 single point of a capacitor in VASP, with Bader charges by critic2 (56 atoms): 248 s on 32 vCPUs (AMD EPYC).", "PBEsol, LDA, RPBE single points of a capacitor in VASP (56 atoms): 213 s on 32 vCPUs (AMD EPYC).", "PBEsol single point of a capacitor in VASP (56 atoms): 197 s on 32 vCPUs (AMD EPYC).", "r²SCAN+rVV10 single point of a capacitor with spin in VASP (56 atoms): 434 s on 32 vCPUs (AMD EPYC).", "TASK single point of a capacitor in VASP (56 atoms): 151 s on 32 vCPUs (AMD EPYC).", "r²SCAN+rVV10 band edges and Berry phase of a crystal that repeats the film's middle in VASP (12 atoms): 100 s on 32 vCPUs (AMD EPYC)."]}